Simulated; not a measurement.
{"formula": "Rb2PuI2Br4", "space_group": "C2/m", "property": "refractive index and optical absorption", "method": {"name": "r²SCAN+rVV10 by independent particles, moved to HSE06's gap, without excitons, local fields, phonons or spin–orbit coupling", "program": "dft", "known_error": "We have no test on magnets, and in our tests on 54 other crystals with direct gaps over 1.2 eV, it missed the refractive index measured below the gap by 3% on average."}, "notes": ["Spin–orbit coupling, which is left out, splits a partly filled f shell, and may change the gap and this spectrum markedly.", "The onsets share the error of HSE06's gap. We have no test on such magnets, and in our tests on four magnetic dioxides of actinides HSE06 missed the measured gap by 0.3 eV on average.", "The remaining notes are on the crystal's structure and ground state.", "A partly filled 5f shell has several states in r²SCAN, and a calculation can end in one that is up to 0.1 eV per atom above the lowest, with another gap and another ranking of the magnetic orders. An order of the 5f electrons can distort a crystal far more here than it really does: in our tests it strained a cubic one by 3.5%.", "r²SCAN puts the filled 5f levels of plutonium too high and the empty ones too low, so the real gap may be much wider than r²SCAN's, as it was by 1.5 to 2 eV in our tests of three dioxides.", "r²SCAN+rVV10 can choose the wrong magnetic order, or give one to a crystal that really has none."], "caution": "Some of these results are doubtful; see the notes after them.", "structure": {"cell": {"a": 13.618, "b": 7.654, "c": 7.851, "beta": 122.79}, "sites": [["Rb", "4i", 0.2399, 0, 0.7047], ["Pu", "2a", 0, 0, 0], ["I", "4i", 0.2591, 0, 0.1929], ["Br", "8j", 0.0332, 0.2486, 0.2795]], "relaxed_in": "r²SCAN+rVV10", "starting_structure": "a calculated one from the Alexandria database"}, "values": {"refractive_index_at_long_wavelengths": 1.95, "electronic_permittivity": 3.79, "refractive_index_at_589_nm": 2.07, "refractive_index_at_589_nm_by_polarisation": {"along b": 2.01, "at 16° from c": 2.03, "at 17° from a": 2.16}, "birefringence_at_long_wavelengths": 0.12, "birefringence_at_589_nm": 0.155, "abbe_number": null, "onset_of_direct_absorption_at_1_per_μm_eV": 1.98, "onset_above_band_gap_eV": 0.08, "onset_of_direct_absorption_at_10_per_μm_eV": 2.79, "direct_absorption_at_589_nm_per_μm": 2.7, "efficiency_of_an_ideal_solar_cell_0.5_μm_thick_by_direct_absorption_percent": 21.4}, "ground_state": {"method": "r²SCAN+rVV10", "program": "dft", "energy_above_hull_meV_per_atom": 34, "magnetic_order": "antiferromagnetic"}, "notes_on_the_results": {"notes": ["Every transition is moved up by 1.06 eV, which makes the least direct gap 1.98 eV, as in HSE06. The band gap in HSE06 is 1.90 eV, and without phonons nothing is absorbed between the two.", "The transition across r²SCAN+rVV10's least direct gap is forbidden or nearly so: its Kane energy 2|p|²/m is under 0.01 eV. No transition at that point up to 3.0 eV higher has a mean Kane energy of 1 eV.", "Some polarisation reaches 1 per μm at 1.98 eV, and at 2.20 eV all of them do, a spread of 0.22 eV. The first polarisation lies at 54° from c and the last at 6° from a, 74° apart.", "Up to 9 eV, the mean ε₂, smoothed by 0.1 eV, has peaks of 1.3 at 2.9 eV, 1.3 at 3.9 eV and 2.4 at 5.9 eV.", "Light of 589 nm lies above the direct gap, so the index there is the real part of a complex one, which we haven't tested and which can change fast with the wavelength. The mean index doesn't rise from 656 nm to 486, where it is 2.11 and 2.09, so it has no Abbe number.", "Sunlight (AM1.5G) offers 17.0 mA/cm² above the band gap of 1.90 eV, of which a film 500 nm thick on a mirror, with no reflection at its front, absorbs 14.5 by direct transitions. With only the radiative loss of a perfect absorber with that gap, a film's efficiency would be 21.4%. That is as uncertain as the absorption near the edge.", "The shift exceeds the gap that it corrects, so the strength of the absorption near the edge is uncertain. Where that absorption is strong, the index is uncertain too, even at long wavelengths. In a magnet one shift for all transitions is crude, and those within an ion's own shell, which colour many such crystals, are missing. With Pu, spin–orbit coupling could lower the edge by anything from almost nothing to about 1.2 eV, and no value from this spectrum is corrected for that. If p, d or f levels of Pu and I form a band edge, spin–orbit coupling mixes them, which can brighten a weak or forbidden transition, though not one that parity forbids, and can shrink the spread between polarisations. r²SCAN+rVV10 misplaces the f levels of Pu, so the transitions from or to them are unreliable.", "The remaining notes are on the crystal's structure and ground state.", "The crystal's relaxation began in space group I4/mmm with 9 atoms in the primitive cell, and didn't keep that symmetry.", "The ground state's moments on plutonium are the spins alone, without the orbital moments that spin–orbit coupling brings. The real moments on plutonium, and their order, may be quite different, or they may vanish."]}, "run_times": {"this_property": ["HSE06 single point with band energies, 2 runs (18 atoms, 15 k-points, bands at 5 k-points, spin-polarised): 14 to 17 min each on 32 vCPUs (Intel Xeon).", "PBEsol+U single point, 3 runs (18 atoms, 4 k-points, spin-polarised): 21 to 81 s each on 4 vCPUs (Intel Xeon), summing to 2.2 min.", "PBEsol+U search for the lowest filling of the orbitals (18 atoms, 4 k-points, spin-polarised, light settings): 1.8 min on 4 vCPUs (Intel Xeon).", "r²SCAN+rVV10 single point with independent-particle optics, 2 runs (18 atoms, 64 k-points, spin-polarised): 3.2 min (1 k-point for the optics, 56 empty bands) and 26 min (140 empty bands, k·p interpolation between the k-points) on 16 vCPUs (Intel Xeon).", "Together these used 24 vCPU-hours."]}}